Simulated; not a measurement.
{"formula": "Ag2GeTe3", "space_group": "Cc", "property": "a calculation that gave no result", "of": {"calculation": "a switching path"}, "method": {"name": "a switching path, for the crystal as relaxed in r²SCAN+rVV10", "program": "The DFT code for the ground state"}, "notes": ["The remaining notes are on the crystal's structure and ground state.", "r²SCAN+rVV10 puts Cu's and Ag's filled d levels too high, so such a compound's gap is typically 0.6 to 1.1 eV too narrow, and can close.", "With spin–orbit coupling a gap in r²SCAN+rVV10 is usually too narrow, so it needn't be nearer the real one than the gap without."], "caution": "The crystal's structure or ground state is in some doubt; see the notes after the results.", "structure": {"cell": {"a": 7.511, "b": 13.495, "c": 7.538, "beta": 106.66}, "sites": [["Ag", "4a", 0, 0.0948, 0], ["Ag", "4a", 0.048, 0.2653, 0.5526], ["Ge", "4a", 0.0453, 0.4183, 0.0455], ["Te", "4a", 0.4252, 0.2384, 0.6688], ["Te", "4a", 0.4015, 0.4154, 0.1215], ["Te", "4a", 0.3971, 0.073, 0.175]], "relaxed_in": "r²SCAN+rVV10", "starting_structure": "a calculated one from the Open Quantum Materials Database"}, "ground_state": {"method": "r²SCAN+rVV10", "program": "dft", "energy_above_hull_meV_per_atom": 13, "magnetic_order": "none"}, "notes_on_the_results": {"notes": ["The polarisation would be the change from a reference, a non-polar structure halfway to the reversed crystal, and each one that DFT was given couldn't be relaxed, or changed too far as it relaxed. The search found only far references, which take a large shear, or a shift of over 1.2 Å for some atom or 0.56 Å as a root mean square. A real crystal may well not switch by so long a route. Of six far references that were found, DFT was given only the nearest two.", "The remaining notes are on the crystal's structure and ground state.", "The crystal's relaxation moved far from the starting structure."]}, "run_times": {"this_calculation": ["The learned potential PET-OMat, screening of polarisation-switching paths (12 atoms, 6 paths): 27 s on 4 vCPUs (AMD EPYC).", "r²SCAN+rVV10 relaxation, 6 runs (12 atoms): from 26 s (60 k-points, 13 steps) to 82 s (4×4×4 k-mesh, 22 steps) on 16 vCPUs (AMD EPYC), summing to 4.0 min.", "Together these used 66 vCPU-minutes."]}}